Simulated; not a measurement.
{"formula": "Rb2Na2PaSe4", "space_group": "C2/m", "property": "orbital make-up of the electronic states", "method": {"name": "r²SCAN+rVV10, with Löwdin's projections of the states", "program": "our DFT code", "known_error": "In our tests on 61 crystals, our DFT code and VASP agreed within 0.05 eV on a centre and 1 point on a share nine times in ten, but another choice of orbitals often changes a share by 10 to 60% of itself, and typically moves a centre by 0.1 eV, or by 0.3 for an early metal's d and 0.7 for a metal's p."}, "notes": ["Our DFT code projects the states on free atoms' orbitals, made orthogonal by Löwdin's method, and our own script averages over energy, so counts and shares are approximate.", "A shell's centre is the mean energy of the middle 80% of its filled states, over all its element's atoms, and its marks are the means around their 10% and 90% points. Its count includes its share of the bonds, so a formally empty shell has one too.", "Energies are from the valence-band top, and states are counted down to −12 eV, or −17 for Rb 4p, Pa 6d and Se 4p. A shell may have gaps between its marks, so its centre is a mean and needn't be a level. Weight in a distant band can pull a mark far out, and the centre too.", "In reality the 5f states of Pa are much changed by spin–orbit coupling and by correlation, which are left out, so their figures are only a rough guide.", "The shares of the highest filled and the lowest empty state are means over any states that are degenerate with them. Those within 0.3 eV can differ, since a flatter band nearby can outweigh that state.", "The rest of the states lies in shells that aren't named, such as most elements' outer s, or in no orbital, as between the atoms. Most metals' empty p shells aren't projected on, so their neighbours' counts and shares take in part of that weight.", "The d shell of Pa is wide enough to take in part of the neighbours' states, so its weight in the filled states can be too high.", "These states are calculated without spin–orbit coupling, which would split Rb 4p and Se 4p.", "The remaining notes are on the crystal's structure and ground state.", "Few compounds of Pa have been made, so a missing competing phase is likelier than usual.", "A partly filled 5f shell has several states in r²SCAN, and a calculation can end in one that is up to 0.1 eV per atom above the lowest, with another gap and another ranking of the magnetic orders.", "r²SCAN puts the filled 5f levels of protactinium too high and the empty ones too low, so the real gap may be much wider than r²SCAN's.", "With spin–orbit coupling a gap in r²SCAN+rVV10 is usually too narrow, so it needn't be nearer the real one than the gap without.", "r²SCAN+rVV10 can choose the wrong magnetic order, or give one to a crystal that really has none."], "caution": "The crystal's structure or ground state is in some doubt; see the notes after the results.", "values": {"filled_shells": {"Rb 4p": {"electrons_per_atom": 6.0, "centre_eV": -11.94, "lower_mark_eV": -12.3, "upper_mark_eV": -11.8}, "Pa 6d": {"electrons_per_atom": 2.4, "centre_eV": null, "lower_mark_eV": null, "upper_mark_eV": -2.5}, "Pa 5f": {"electrons_per_atom": 1.8, "centre_eV": -0.91, "lower_mark_eV": -2.5, "upper_mark_eV": 0.0}, "Se 4p": {"electrons_per_atom": 4.9, "centre_eV": -2.56, "lower_mark_eV": -3.6, "upper_mark_eV": -1.7}}, "shares_within_0.3_eV_of_the_valence_band_top_percent": {"Pa 5f": 99}, "shares_within_0.3_eV_of_the_conduction_band_bottom_percent": {"Pa 5f": 84, "Se 4p": 6, "Pa 6d": 5, "the rest": 5}, "shares_of_the_highest_filled_state_percent": {"Pa 5f": 99, "Se 4p": 1}, "shares_of_the_lowest_empty_state_percent": {"Pa 5f": 80, "Pa 6d": 12, "Se 4p": 3, "the rest": 4}}, "structure": {"cell": {"a": 16.365, "b": 4.428, "c": 8.103, "beta": 111.42}, "sites": [["Rb", "4i", 0.1375, 0, 0.5587], ["Na", "4i", 0.3194, 0, 0.0246], ["Pa", "2a", 0, 0, 0], ["Se", "4i", 0.1882, 0, 0.1829], ["Se", "4i", 0.4946, 0, 0.2345]], "relaxed_in": "r²SCAN+rVV10", "starting_structure": "a calculated one from the Alexandria database"}, "ground_state": {"method": "r²SCAN+rVV10", "program": "our DFT code", "energy_above_hull_meV_per_atom": 46, "magnetic_order": "antiferromagnetic"}, "notes_on_the_results": {"notes": ["Part of Pa 6d lies far down, among the s bands, which pull its lower mark down to −12.8 eV, and can pull its centre too, which comes out at −4.38 eV, so neither is given as a value.", "The highest energy at which Rb 4p holds most of the states is −11.65 eV, and the next band begins 7.45 eV above that.", "The remaining notes are on the crystal's structure and ground state.", "The ground state's moments on protactinium are the spins alone, without the orbital moments that spin–orbit coupling brings. The real moments on protactinium, and their order, may be quite different, or they may vanish."]}, "run_times": {"this_property": ["Our DFT code, r²SCAN+rVV10 single point with density of states (18 atoms, 4×4×4 k-mesh, 448-point k-mesh for the density of states, spin-polarised): 19 min on 16 vCPUs (Intel Xeon)."]}}